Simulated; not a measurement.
{"layers_of": "OH", "formula": "HO", "series": "Only the coverage changes.", "face": "IrSi(011)", "about": "Part of a network of reactions for the thermal atomic layer deposition of IrSi on itself. The slab was cut from the crystal at rev-vdW-DF2's lattice (a = 5.556, b = 3.295, c = 6.265 Å), and is 7.4 Å thick, with its lowest 50% of atoms held and Si outermost. In rev-vdW-DF2 it had the lowest surface energy, by only 1 to 3%, of 38 endings of 9 low-index faces that aren't polar, each in its smallest cell, at chemical potentials midway between those of the film's equilibria with its two neighbouring solids. In rev-vdW-DF2's tests of this slab with Cl, CO and an adatom, a finer k-mesh than the energies' moved an energy of adsorption by up to 0.03 eV (1.6%), and more held layers by 0.07 eV (4.1%), where the percentages are of those energies' mean size.", "method": "Plane-wave PAW DFT in our DFT code. rev-vdW-DF2 made the structures and vibrations, from starts that learned potentials proposed, and r²SCAN+rVV10, optB88-vdW and RPBE are single points on those structures. optB88-vdW is close kin to rev-vdW-DF2, so their agreement shows little. RPBE has no dispersion, so it binds large fragments too weakly, to the slab and to each other. A star marks what is adsorbed. Energies are electronic, with no zero-point energy unless they say so. PET-MAD ran with D3 dispersion. The slab is Ir48Si48, with its lowest 48 atoms held, in a cell of 1.57 nm² by 25 Å, with a dipole correction. Its k-mesh is 2×2 shifted for structures and 2×2 shifted for energies, which are extrapolated from a Gaussian smearing of 0.2 eV. Each energy had a search for lower electronic states. rev-vdW-DF2's also tested for a magnet, and the other methods have spin only where it found one. Each layer is the lowest that was found with every copy whole and touching the slab, and with no atom of the slab over about 1.8 Å from its site. It has to repeat with the cell, so an order that doesn't fit is missed. Copies may not come within bonding distance, of about 1.25 single bonds, except by metal, Si or B atoms, or as bare P. Nothing here tests a layer against breaking up, or against a compound of the film.", "known_errors": ["Against 9 binding energies of H, O and small molecules on Ru, Rh and Ir, derived from measurements, the mean absolute error was 0.33 eV (29% of the mean size) in rev-vdW-DF2, 0.49 (43%) in r²SCAN+rVV10, 0.33 (29%) in optB88-vdW and 0.29 (25%) in RPBE. In rev-vdW-DF2, all of them were too strong. RPBE's error is mostly that of NH₃ and two alkanes, which it binds too weakly or not at all. In rev-vdW-DF2, 7 differences between them of over 0.2 eV (0.61 on average) were 25% off, and 100% had the right sign. So rev-vdW-DF2 missed our pass mark (0.2 eV and 25%, with differences under 50% off and 85% right in sign). Trends between faces are barely tested. No measured case had a halogen, a precursor or a large ligand, or was on Mo or a compound.", "Against the 7 densest layers seen in vacuum on Ru and Rh, the mean absolute error was 0.10 of a layer (17% of the mean size) in rev-vdW-DF2, 0.14 (23%) in r²SCAN+rVV10, 0.10 (17%) in optB88-vdW and 0.08 (14%) in RPBE. Ours end where one more molecule binds by under 30 kT, partly at assumed temperatures, and Cl's and Br's were 56% and 31% too dense in rev-vdW-DF2, though slow sticking may limit the measured ones. Against 2 measured falls of binding with coverage on Ru, the mean absolute error was 0.18 eV (41% of the mean size) in rev-vdW-DF2, 0.15 (34%) in r²SCAN+rVV10, 0.18 (40%) in optB88-vdW and 0.07 (16%) in RPBE. So rev-vdW-DF2 met our pass mark (20% in the layers, and 0.2 eV and 50% in the falls). No measured case was of a large ligand, or on Mo or a compound.", "For 42 random fragments and faces, a search twice as long from another seed differed by 0.010 eV a copy on average over 216 counts (4% of their mean change with coverage), and 0.24 at worst, where no atom of the slab had moved by over 0.8 Å. Where one had, it was 0.037 eV a copy on average over 69 counts (11% of their mean change with coverage), and 0.23 at worst.", "In 54 random cases with no spin in the narrower cells, VASP's r²SCAN+rVV10 gave the changes in a copy's mean energy with coverage within 0.011 eV of this program's on average (2.4% of their mean size), and 0.05 eV at worst."], "search": "At each count the learned potential PET-MAD began 80 to 112 relaxations, of ordered and random arrangements and of changes to the lowest. Another learned potential also ranked the lowest, with short anneals. DFT relaxed up to 4 of each count, and a lower one may exist.", "reaction": "H2O(g) → OH* + 0.5 H2(g)", "how_to_read": "A further copy's energy is the mean for those added since the row before. Structures have z from the clean slab's highest atom. Distances between copies leave out H. Only the last listed copy vibrates, with everything else still, and it needn't be a typical one.", "clean_face_in_rev-vdW-DF2": {"sides_Å": [[13.18, 0.0], [-5.57, 11.94]], "repeats_of_its_smallest_cell": 4, "work_function_eV": 4.95, "highest_atoms_Å": "Si 3.93 8.14 -1.54; Si -0.75 11.13 -1.54; Si 8.62 5.16 -1.54; Si 0.13 2.17 -1.54; Si 5.28 11.49 -1.54; Si 6.16 2.53 -1.54; Si -3.21 8.50 -1.54; Si 1.47 5.52 -1.54; Ir 6.87 0.32 -0.82; Ir 2.18 3.30 -0.82; Ir 5.99 9.27 -0.82; Ir -2.50 6.29 -0.82; Ir 1.63 7.85 -0.82; Ir -3.06 10.84 -0.82; Ir 6.31 4.87 -0.82; Ir 11.00 1.88 -0.82; Ir 7.51 11.87 -0.60; Ir 8.39 2.92 -0.60; Ir -0.98 8.88 -0.60; Ir 3.71 5.90 -0.60; Ir 3.34 10.33 -0.60; Ir 4.22 1.38 -0.60; Ir 8.02 7.35 -0.60; Ir -0.47 4.36 -0.60; Si 1.00 10.04 0.00; Si 1.89 1.09 0.00; Si 5.69 7.06 0.00; Si 10.38 4.07 0.00; Si 9.12 0.68 0.00; Si 4.43 3.66 0.00; Si 8.24 9.63 0.00; Si -0.25 6.65 0.00"}, "layers": [{"copies": 1, "per_nm²": 0.6, "each_further_copy_eV": {"rev-vdW-DF2": -1.25, "r²SCAN+rVV10": -1.44, "optB88-vdW": -1.29, "RPBE": -0.97, "range": "0.47 eV, 38% of their mean size (0.19 eV without RPBE)", "signs": "agree"}, "in_rev-vdW-DF2": {"copies_by_their_bonds": {"O to 1 Si": 1}, "bonds_to_the_slab_Å": {"O–Si": "1.66"}, "mean_bader_charge_e": -0.8, "work_function_eV": 4.95, "largest_move_of_a_slab_atom_Å": 0.21, "the_last_copy's_wavenumbers_cm-1": "129 154 243 652 803 3690", "structure_Å": "O -0.07 6.66 1.85; H -0.34 5.86 2.33"}}, {"copies": 4, "per_nm²": 2.5, "each_further_copy_eV": {"rev-vdW-DF2": -1.29, "r²SCAN+rVV10": -1.44, "optB88-vdW": -1.36, "RPBE": -1.01, "range": "0.43 eV, 34% of their mean size (0.15 eV without RPBE)", "signs": "agree"}, "mean_of_all_copies_eV": {"rev-vdW-DF2": -1.28, "r²SCAN+rVV10": -1.44, "optB88-vdW": -1.34, "RPBE": -1.0}, "in_rev-vdW-DF2": {"copies_by_their_bonds": {"O to 1 Si": 4}, "bonds_to_the_slab_Å": {"O–Si": "1.66 to 1.67"}, "to_the_nearest_other_copy_Å": "3.39 to 3.43", "mean_bader_charge_e": -0.79, "work_function_eV": 4.97, "largest_move_of_a_slab_atom_Å": 0.22, "the_last_copy's_wavenumbers_cm-1": "129 158 230 640 812 3692", "structure_Å": "O 1.05 10.23 1.83; H 0.54 9.60 2.36; O 5.59 7.05 1.84; H 5.22 6.25 2.26; O 9.14 0.57 1.84; H 8.60 -0.13 2.25; O 4.62 3.76 1.84; H 4.39 2.98 2.37"}}, {"copies": 8, "per_nm²": 5.1, "each_further_copy_eV": {"rev-vdW-DF2": -1.33, "r²SCAN+rVV10": -1.46, "optB88-vdW": -1.4, "RPBE": -1.05, "range": "0.41 eV, 31% of their mean size (0.13 eV without RPBE)", "signs": "agree"}, "mean_of_all_copies_eV": {"rev-vdW-DF2": -1.31, "r²SCAN+rVV10": -1.45, "optB88-vdW": -1.37, "RPBE": -1.03}, "in_rev-vdW-DF2": {"copies_by_their_bonds": {"O to 1 Si": 8}, "bonds_to_the_slab_Å": {"O–Si": "1.66"}, "to_the_nearest_other_copy_Å": "3.64", "mean_bader_charge_e": -0.79, "work_function_eV": 4.98, "largest_move_of_a_slab_atom_Å": 0.2, "the_last_copy's_wavenumbers_cm-1": "130 149 338 649 861 3649", "structure_Å": "O 0.98 10.09 1.83; H 0.57 9.34 2.30; O 5.67 7.11 1.83; H 5.25 6.36 2.30; O 8.29 9.63 1.83; H 7.78 8.95 2.30; O 4.49 3.66 1.83; H 3.98 2.97 2.30; O 9.17 0.68 1.83; H 8.66 -0.01 2.30; O -0.20 6.65 1.83; H -0.71 5.96 2.30; O 10.35 4.12 1.83; H 9.94 3.37 2.30; O 1.86 1.14 1.83; H 1.45 0.38 2.30"}}, {"copies": 9, "per_nm²": 5.7, "each_further_copy_eV": {"rev-vdW-DF2": -0.07, "r²SCAN+rVV10": -0.13, "optB88-vdW": -0.15, "RPBE": 0.47, "range": "0.62 eV, 302% of their mean size (0.08 eV without RPBE)", "signs": "differ, but only by RPBE's"}, "mean_of_all_copies_eV": {"rev-vdW-DF2": -1.17, "r²SCAN+rVV10": -1.31, "optB88-vdW": -1.24, "RPBE": -0.86}, "in_rev-vdW-DF2": {"copies_by_their_bonds": {"O to 1 Si": 8, "O to 1 Ir and 1 Si": 1}, "bonds_to_the_slab_Å": {"O–Ir": "2.25", "O–Si": "1.65 to 1.77"}, "to_the_nearest_other_copy_Å": "2.59 to 3.63", "mean_bader_charge_e": -0.78, "work_function_eV": 4.96, "largest_move_of_a_slab_atom_Å": 0.62, "the_last_copy_is_bonded": "O to 1 Si", "the_last_copy's_wavenumbers_cm-1": "137 194 573 670 995 3425", "structure_Å": "O 1.84 1.13 1.82; H 1.49 0.34 2.28; O 5.67 7.09 1.84; H 5.28 6.32 2.30; O 8.03 0.47 2.02; H 8.53 0.90 2.74; O 8.26 9.64 1.83; H 7.79 8.92 2.30; O 4.48 3.66 1.82; H 3.97 2.97 2.29; O 10.40 0.95 1.07; H 10.95 0.15 1.22; O -0.29 6.53 1.84; H 0.07 7.32 2.27; O 10.28 4.10 1.84; H 10.89 4.77 2.21; O 0.85 10.06 1.82; H 1.33 10.85 2.17"}}, {"copies": 10, "per_nm²": 6.4, "each_further_copy_eV": {"rev-vdW-DF2": -0.28, "r²SCAN+rVV10": -0.4, "optB88-vdW": -0.35, "RPBE": 0.27, "range": "0.67 eV, 206% of their mean size (0.12 eV without RPBE)", "signs": "differ, but only by RPBE's"}, "mean_of_all_copies_eV": {"rev-vdW-DF2": -1.08, "r²SCAN+rVV10": -1.21, "optB88-vdW": -1.15, "RPBE": -0.75}, "in_rev-vdW-DF2": {"copies_by_their_bonds": {"O to 1 Si": 8, "O to 1 Ir and 1 Si": 2}, "bonds_to_the_slab_Å": {"O–Ir": "2.25", "O–Si": "1.67 to 1.76"}, "to_the_nearest_other_copy_Å": "2.55 to 3.61", "mean_bader_charge_e": -0.77, "work_function_eV": 5.03, "largest_move_of_a_slab_atom_Å": 0.63, "the_last_copy_is_bonded": "O to 1 Si", "the_last_copy's_wavenumbers_cm-1": "150 177 523 642 905 3536", "structure_Å": "O 1.83 1.14 1.83; H 1.43 0.39 2.30; O 5.63 7.11 1.83; H 5.23 6.36 2.30; O -1.29 6.53 2.05; H -2.20 6.87 2.04; O 8.09 0.56 2.05; H 7.18 0.90 2.04; O 8.25 9.60 1.83; H 7.66 8.96 2.28; O 4.45 3.63 1.83; H 3.85 2.99 2.28; O 10.40 0.93 1.05; H 10.40 1.65 1.72; O 1.03 6.90 1.05; H 1.02 7.62 1.72; O 10.33 3.89 1.81; H 10.94 4.54 2.22; O 0.96 9.86 1.81; H 1.57 10.51 2.22"}}, {"copies": 12, "per_nm²": 7.6, "mean_of_all_copies_eV": {"rev-vdW-DF2": -0.88, "r²SCAN+rVV10": -0.99, "optB88-vdW": -0.97, "RPBE": -0.52}, "in_rev-vdW-DF2": {"copies_by_their_bonds": {"O to 1 Si": 10, "O to 1 Ir and 1 Si": 2}, "bonds_to_the_slab_Å": {"O–Ir": "2.15 to 2.21", "O–Si": "1.66 to 1.78"}, "to_the_nearest_other_copy_Å": "2.51 to 3.56", "mean_bader_charge_e": -0.77, "work_function_eV": 5.19, "largest_move_of_a_slab_atom_Å": 0.98, "the_last_copy_is_bonded": "O to 1 Si", "the_last_copy's_wavenumbers_cm-1": "161 201 295 619 838 3559", "structure_Å": "O -3.58 9.84 1.00; H -3.50 10.64 1.58; O 2.52 0.57 1.52; H 2.78 1.08 2.31; O -0.58 7.36 2.05; H -0.33 8.30 2.19; O 4.43 3.65 1.90; H 4.82 4.45 2.28; O 7.19 9.54 2.01; H 6.41 10.15 1.99; O 10.74 -0.44 1.81; H 10.62 -0.03 2.69; O 0.40 1.96 1.88; H -0.50 2.27 1.65; O 5.56 7.02 1.82; H 6.08 7.77 2.17; O -0.12 5.12 1.03; H 0.81 4.93 1.30; O 10.34 3.99 1.89; H 10.84 4.73 2.28; O 0.73 10.01 1.81; H 1.31 10.65 2.28; O 8.53 0.77 1.82; H 7.78 1.28 1.45"}}, {"copies": 16, "per_nm²": 10.2, "mean_of_all_copies_eV": {"rev-vdW-DF2": -0.72, "r²SCAN+rVV10": -0.84, "optB88-vdW": -0.81, "RPBE": -0.32}, "in_rev-vdW-DF2": {"copies_by_their_bonds": {"O to 1 Si": 12, "O to 1 Ir and 1 Si": 3, "O to 1 Ir": 1}, "bonds_to_the_slab_Å": {"O–Ir": "2.14 to 2.28", "O–Si": "1.65 to 1.75"}, "to_the_nearest_other_copy_Å": "2.54 to 3.24", "mean_bader_charge_e": -0.76, "work_function_eV": 5.03, "largest_move_of_a_slab_atom_Å": 1.73, "the_last_copy_is_bonded": "O to 1 Si", "the_last_copy's_wavenumbers_cm-1": "191 229 346 575 852 3601", "structure_Å": "O -3.70 7.47 2.19; H -4.04 6.58 2.41; O 2.61 0.62 1.50; H 2.98 1.27 2.14; O -1.66 6.89 0.73; H -2.34 7.13 1.45; O 0.53 7.31 2.31; H 0.16 6.92 3.12; O 4.21 3.36 1.89; H 3.86 4.21 2.24; O 7.24 9.03 2.14; H 6.46 8.42 2.24; O 10.43 -0.23 2.01; H 11.10 -0.93 1.86; O 0.45 1.93 1.91; H -0.49 2.13 1.72; O 3.18 5.86 1.44; H 2.54 6.59 1.57; O 5.46 6.97 1.76; H 4.55 6.56 1.95; O -0.01 4.99 1.08; H 0.87 4.58 1.25; O 10.16 4.05 1.83; H 9.62 3.37 2.27; O -0.54 10.90 1.94; H -1.39 11.33 1.70; O 1.74 9.76 1.45; H 1.57 8.94 1.97; O -3.74 9.78 1.02; H -3.81 10.49 1.69; O 8.44 1.33 1.42; H 7.65 0.88 1.77"}}, {"copies": 20, "per_nm²": 12.7, "mean_of_all_copies_eV": {"rev-vdW-DF2": -0.59, "r²SCAN+rVV10": -0.7, "optB88-vdW": -0.68, "RPBE": -0.15}, "in_rev-vdW-DF2": {"copies_by_their_bonds": {"O to 1 Si": 13, "O to 1 Ir and 1 Si": 4, "O to 1 Ir": 2, "O to 2 Ir": 1}, "bonds_to_the_slab_Å": {"O–Ir": "2.11 to 2.28", "O–Si": "1.65 to 1.76"}, "to_the_nearest_other_copy_Å": "2.46 to 2.69", "mean_bader_charge_e": -0.73, "work_function_eV": 4.74, "largest_move_of_a_slab_atom_Å": 1.55, "the_last_copy_is_bonded": "O to 1 Si", "the_last_copy's_wavenumbers_cm-1": "203 218 449 596 802 3604", "structure_Å": "O 0.93 2.80 2.27; H 1.21 2.63 3.19; O 9.94 0.01 1.96; H 10.64 0.65 2.17; O 9.13 4.98 2.02; H 9.12 5.97 2.15; O 0.04 5.11 1.15; H 0.70 4.50 1.58; O -5.19 12.38 1.04; H -5.18 11.57 1.63; O -1.01 7.52 1.49; H -1.83 6.98 1.33; O 7.62 0.83 0.90; H 7.19 0.45 1.70; O 7.06 3.75 0.92; H 7.57 4.41 1.45; O 2.76 0.89 1.95; H 3.51 1.49 2.15; O 5.39 9.24 1.26; H 4.78 9.99 1.42; O 7.67 9.83 1.97; H 6.65 9.66 1.77; O 1.45 7.18 2.27; H 2.31 6.64 2.02; O -3.23 9.83 0.96; H -3.15 10.54 1.64; O 3.20 5.64 1.37; H 4.06 5.66 1.85; O 4.57 3.11 1.74; H 5.56 3.20 1.82; O 1.92 9.68 1.35; H 1.87 8.78 1.78; O -3.99 7.67 2.38; H -4.08 7.99 3.30; O 5.65 6.68 1.75; H 5.44 7.62 2.02; O -0.19 11.04 1.85; H -1.00 11.53 1.62; O 11.11 3.31 1.48; H 11.78 3.71 2.07"}}, {"copies": 24, "per_nm²": 15.3, "mean_of_all_copies_eV": {"rev-vdW-DF2": -0.46, "r²SCAN+rVV10": -0.59, "optB88-vdW": -0.54, "RPBE": 0.03}, "in_rev-vdW-DF2": {"copies_by_their_bonds": {"O to 1 Si": 13, "O to 1 Ir and 1 Si": 10, "O to 1 Ir": 1}, "bonds_to_the_slab_Å": {"O–Ir": "2.18 to 2.30", "O–Si": "1.65 to 1.82"}, "to_the_nearest_other_copy_Å": "2.35 to 2.78", "mean_bader_charge_e": -0.74, "work_function_eV": 4.84, "largest_move_of_a_slab_atom_Å": 1.64, "the_last_copy_is_bonded": "O to 1 Ir", "the_last_copy's_wavenumbers_cm-1": "259 314 373 690 963 3528", "structure_Å": "O 0.43 0.18 0.93; H -0.32 0.86 1.10; O 8.65 3.44 0.98; H 8.61 2.75 1.69; O 11.07 4.06 1.99; H 11.32 3.14 1.63; O 5.30 10.89 1.57; H 6.25 10.83 1.82; O 1.50 2.40 0.98; H 0.56 2.55 1.23; O 9.01 5.64 2.29; H 9.31 6.58 2.26; O 6.14 1.99 1.56; H 5.38 2.40 2.04; O -0.75 6.57 1.72; H -0.76 5.72 2.20; O 1.94 10.02 2.54; H 2.46 9.28 2.90; O 2.63 0.81 2.60; H 2.68 1.73 2.91; O 5.13 8.32 0.98; H 5.35 9.09 1.56; O 1.44 5.07 1.51; H 2.09 4.39 1.81; O 7.69 9.52 1.68; H 7.54 8.68 2.18; O 0.56 11.35 1.03; H 0.81 12.10 1.62; O -2.94 10.90 0.98; H -3.45 10.35 1.63; O 6.31 5.00 0.95; H 7.20 4.68 1.21; O 3.89 3.54 1.68; H 4.22 4.46 1.85; O 1.73 7.96 1.04; H 1.08 7.44 1.58; O 6.57 7.02 2.53; H 7.26 6.36 2.78; O -3.16 8.07 1.68; H -2.24 7.82 1.92; O -0.41 9.21 0.95; H -0.99 9.98 1.16; O 4.24 6.15 1.01; H 3.62 6.87 1.22; O 8.68 0.66 1.69; H 8.62 -0.14 2.25; O 11.49 1.71 1.03; H 10.90 1.21 1.62"}}, {"copies": 25, "per_nm²": 15.9, "mean_of_all_copies_eV": {"rev-vdW-DF2": -0.46, "r²SCAN+rVV10": -0.59, "optB88-vdW": -0.54, "RPBE": 0.03}, "in_rev-vdW-DF2": {"copies_by_their_bonds": {"O to 1 Si": 14, "O to 1 Ir and 1 Si": 9, "O to 1 Ir": 2}, "bonds_to_the_slab_Å": {"O–Ir": "2.14 to 2.27", "O–Si": "1.66 to 1.79"}, "to_the_nearest_other_copy_Å": "2.37 to 2.74", "mean_bader_charge_e": -0.73, "work_function_eV": 4.43, "largest_move_of_a_slab_atom_Å": 1.68, "the_last_copy_is_bonded": "O to 1 Ir and 1 Si", "the_last_copy's_wavenumbers_cm-1": "333 452 579 1001 1197 2896", "structure_Å": "O 3.92 3.63 1.57; H 3.94 2.75 2.01; O 4.12 6.26 0.86; H 3.39 6.95 1.07; O 1.94 7.65 1.01; H 1.27 7.22 1.58; O 1.51 0.69 3.14; H 0.65 0.38 3.47; O 6.24 5.01 0.93; H 5.61 4.50 1.50; O 10.97 4.11 2.01; H 10.71 3.92 2.93; O 11.24 1.58 1.05; H 11.19 2.51 1.35; O 0.08 0.20 0.96; H -0.68 0.94 1.08; O 1.67 9.99 1.94; H 1.91 9.04 1.61; O 5.13 8.40 1.02; H 5.51 9.14 1.56; O -0.71 9.30 0.90; H -1.41 9.20 1.58; O 6.41 6.76 2.56; H 6.35 7.62 3.01; O 6.15 2.19 1.53; H 6.75 1.50 1.89; O -3.27 8.11 1.70; H -3.33 7.24 2.16; O 8.61 3.39 0.97; H 7.76 3.41 1.46; O 8.99 5.61 2.42; H 8.05 5.92 2.40; O 5.11 10.94 1.47; H 5.27 11.85 1.81; O -0.34 11.51 2.27; H -0.17 11.19 3.17; O -3.35 10.94 1.13; H -4.03 10.36 1.57; O 8.38 0.53 1.77; H 8.32 -0.38 2.15; O 7.64 9.43 1.70; H 8.28 8.76 2.05; O 1.43 4.85 1.52; H 2.38 4.85 1.78; O 1.27 2.27 0.96; H 1.44 3.06 1.52; O -0.69 6.57 1.76; H -0.60 5.72 2.24; O 3.35 1.06 1.38; H 3.99 0.40 1.82"}}], "denser_layers": "With 26 copies PET-MAD's relaxations left no such layer: two copies came within bonding distance (32 starts). DFT didn't try that count. So the last row is where the search ended, and a real layer may saturate before or after it.", "unevenness": "In rev-vdW-DF2 these counts lie above patches of a thinner and a denser layer: 12 (0.47 eV a cell), 24 (0.49 eV a cell). Either the copies gather into islands, or the denser layer rebuilds the face, or the cell or the search missed a lower arrangement.", "lower_structures": ["In rev-vdW-DF2, with 12 in the cell, a start in which two copies came within bonding distance ended 0.12 eV a cell lower, so that layer is at best metastable.", "In rev-vdW-DF2, with 20 in the cell, a start in which two copies came within bonding distance ended 0.41 eV a cell lower, so that layer is at best metastable.", "In rev-vdW-DF2, with 25 in the cell, a start in which two copies came within bonding distance ended 0.29 eV a cell lower, so that layer is at best metastable."], "whether_the_methods_agree_on_further_copies": {"margin_eV": 0.05, "on_each_member's_sign": {"agree": 3, "disagree": 2}, "on_each_pair's_order": {"agree": 7, "disagree": 0, "too_close_to_tell": 3}}, "doubts": ["Some of these results are doubtful; see the notes after them."], "notes_on_the_results": {"doubts": ["With 12, 16, 20, 24, 25 in the cell, atoms of the slab move by up to 1.7 Å, which the listed structures don't show. So those energies include a lifting of atoms or a rebuilding of the face, which wasn't searched for itself. They can lie several eV a cell above the lowest, so no further copy's energy is listed between such a row and the next.", "With 24, 25 in the cell, the slab's top atoms have slid sideways together, by up to 0.6 Å. Whether a thicker slab would do so wasn't tested."]}, "run_times": ["a search for a fragment's layers with the learned potential PET-MAD (152 atoms): 7,914 s on 16 vCPUs (AMD EPYC).", "anneals by molecular dynamics, and relaxations with a learned potential, and not DFT, 10 runs (98 to 146 atoms): 108 to 148 s each on one shared H100.", "relaxations with a learned potential, and not DFT, 10 runs (98 to 146 atoms): 1 to 4 s each on one shared H100.", "rev-vdW-DF2 relaxation of a slab in our DFT code, 40 runs (96 to 146 atoms): 55 to 877 s each on 16 vCPUs (AMD EPYC, Intel Xeon).", "rev-vdW-DF2 single point on a slab in our DFT code, with a search for lower electronic states, 12 runs (96 to 146 atoms): 29 to 690 s each on 16 vCPUs (AMD EPYC, Intel Xeon).", "r²SCAN+rVV10 single point on a slab in our DFT code, with a search for lower electronic states, 11 runs (96 to 146 atoms): 116 to 264 s each on 16 vCPUs (AMD EPYC).", "optB88-vdW single point on a slab in our DFT code, with a search for lower electronic states, 11 runs (96 to 146 atoms): 31 to 73 s each on 16 vCPUs (AMD EPYC, Intel Xeon).", "RPBE single point on a slab in our DFT code, with a search for lower electronic states, 11 runs (96 to 146 atoms): 21 to 53 s each on 16 vCPUs (AMD EPYC).", "rev-vdW-DF2 force constants of an adsorbate by finite differences in our DFT code, 10 runs (98 to 146 atoms): 327 to 562 s each on 16 vCPUs (AMD EPYC, Intel Xeon)."]}